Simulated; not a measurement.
{"formula": "Ag2AuAsS4", "space_group": "I-4", "property": "Bader charges", "method": {"name": "r²SCAN, with Bader's analysis of the density", "program": "our DFT code", "known_error": "In our tests on over 100 crystals, our DFT code's and VASP's mean charges of an element differed by 0.01 e in the median, and by about 0.3 e at most, in perchlorates, where our DFT code's match a calculation with all the electrons."}, "notes": ["A Bader charge is not an oxidation state: in a salt it's usually smaller, and in an alloy it also counts how the atoms share the space.", "Our own script averages the atoms' charges, and gives any maximum of the density on a bond between two like atoms of a non-metal or metalloid to those atoms.", "The values leave out spin–orbit coupling.", "The remaining notes are on the crystal's structure and ground state.", "The ground state's two gaps alone don't show whether spin–orbit coupling has inverted the bands.", "r²SCAN puts Cu's and Ag's filled d levels too high, so such a compound's gap is typically 0.6 to 1.1 eV too narrow, and can close."], "structure": {"cell": {"a": 5.722, "c": 11.01}, "sites": [["Ag", "2a", 0, 0, 0], ["Ag", "2c", 0, 0.5, 0.25], ["Au", "2b", 0, 0, 0.5], ["As", "2d", 0, 0.5, 0.75], ["S", "8g", 0.2195, 0.2724, 0.6335]], "relaxed_in": "r²SCAN", "starting_structure": "a calculated one from the Alexandria database"}, "values": {"mean_charges_e": {"Ag": 0.47, "Au": 0.23, "As": 1.11, "S": -0.57}, "mean_basin_volumes_Å3": {"Ag": 22.0, "Au": 24.9, "As": 15.3, "S": 24.0}}, "ground_state": {"method": "r²SCAN", "program": "our DFT code", "energy_above_hull_meV_per_atom": 93, "magnetic_order": "none"}, "run_times": {"this_property": ["Our DFT code, r²SCAN single point with Bader charges (8 atoms, 200 k-points): 15 s on 4 vCPUs (AMD EPYC)."]}}